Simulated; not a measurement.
{"material": "amorphous SiO₂/largely crystalline HfO₂ with an oxide layer of 75% P and 25% Ba", "family": "dipole layers between amorphous silica and largely crystalline hafnia", "design": {"dopant": "P", "codopant": "Ba", "share": 25}, "added_cations_1e14_per_cm2": {"Ba": 1.81, "P": 5.44}, "method": "Learned potentials made this structure. NEP89 quenched the two films, and PET-MAD relaxed them, and then, with every mass set to 25 u, melted the middle of the stack at 5000 K, held it at 3200 K for 4.5 ps, cooled it to 1400 K in 9 ps and then to 100 K, and relaxed it. r²SCAN at 500 eV (PAW, Γ point, dipole correction) then relaxed it for up to 12 steps, towards 0.12 eV/Å. Atoms tagged 0 stayed where the potentials put them, and those tagged 2 moved as one body. The undoped stacks' and crystalline oxides' values were calculated beforehand in the DFT code, with the same PAW files. A threshold shift is the vacuum step of a blank, which is the same stack with a layer of HfO₂, less this stack's. In trials with P alone, no chain of bonds joined the silica to the hafnia in 3 of 16 cells. The shift of such a cell is that of two separate faces with the oxide between them, and not of a bonded gate stack.", "check_against_measurements": "This method missed its check: for six elements, differences between mean shifts were 0.32 V off, where 0.25 was allowed and predicting no change gives 0.44. That supports a large change's direction, and not its size. The other quantities are unchecked. No measured shift was compared for Ba. No measured shift was compared for P.", "limits": "There is no silicon channel, gate metal or fixed charge, and the layer was put at the interface by hand. The potentials have no explicit long-range electrostatics. PET-MAD's energies favour large dipoles more than r²SCAN's do, so it probably exaggerates differences between layers. The slab's free faces can set its gap. The melt's height is fixed by an assumed volume for each oxide, which the added thickness mostly repeats.", "note": "This is one small glass. Its step scatters from glass to glass by 0.6 to 1.2 V, depending on the layer, so only the mean of many is a prediction. A state's shares are as the DFT code divides it among the atoms, and another division would give other shares.", "zero_of_the_shifts": "The blank only adds HfO₂ to HfO₂, which should shift nothing, yet its vacuum step lies 0.26 ± 0.05 V from that of the stack with no layer, for an unknown cause. So the zero of these shifts is unsure by about that much, and those from the blank were mostly more negative than the measured ones.", "threshold_shift_of_all_cells_V": {"mean": -0.817, "standard_error": 0.097, "cells": 127, "mean_from_the_stack_with_no_layer": -0.553}, "r2SCAN": {"vacuum_step_hafnia_less_silica_eV": -0.472, "slab_gap_eV": 4.131, "highest_filled_state_shares": {"O": 0.95, "Si": 0.0, "Hf": 0.01, "Ba": 0.02, "P": 0.02}, "lowest_empty_state_shares": {"O": 0.44, "Si": 0.0, "Hf": 0.56, "Ba": 0.0, "P": 0.0}, "threshold_shift_V": -1.224, "largest_force_left_eV_per_angstrom": 0.056, "dopants": {"Ba": {"effective_coordination_number": 5.23, "oxygen_bond_angstrom": 2.678, "share_of_its_oxygens_on_Si": 0.08, "share_of_its_oxygens_on_Hf": 0.33}, "P": {"effective_coordination_number": 3.75, "oxygen_bond_angstrom": 1.529, "share_of_its_oxygens_on_Si": 0.0, "share_of_its_oxygens_on_Hf": 0.7}}, "Si_O_Si_bridges": 48, "oxygens_on_one_Si": 0, "O_O_bonds": 0}, "structure_from_the_learned_potentials": {"cell_angstrom": [10.5, 10.5, 30.0], "elements": "O O O O O Si Si O O O O O O O Si O O Si O O O Si Si Si Si O O Si O O O Si O Si O O O O O O O Si O O O Si O Si O O Si Si O O Si O Si O O Si Si O O O Si O Si O O Si O Si O O O O Hf Hf O Hf Hf O O O O O O O O Hf O O Hf Hf O Hf O Hf Hf O O O Hf O Hf Hf O Hf O Hf O O O O Hf O Hf Hf O Hf O Hf O Hf O O O O O O O O O O O O O O O Hf Hf Hf O O O Ba P P O O O O O P O Ba O O O O O O O O O P P O P", "tags": "0001000011000001111000010111010011111001001001101011111011010011100111102112122122111112222121222111112112221121221212221112111222121122212121121111111111111111111111111", "positions_angstrom": [[8.595, 2.858, 5.089], [7.49, 2.323, 7.399], [4.572, 2.184, 7.684], [4.352, 6.343, 11.978], [8.938, 7.068, 8.34], [7.246, 3.088, 5.99], [4.482, 1.883, 6.094], [7.182, 4.684, 6.273], [7.808, 3.049, 11.585], [4.941, 0.023, 9.204], [0.291, 10.341, 7.754], [3.583, 8.041, 5.637], [9.866, 8.601, 6.047], [5.073, 6.066, 6.201], [10.054, 2.414, 5.691], [0.976, 5.706, 9.475], [1.87, 5.514, 11.957], [4.908, 1.643, 9.149], [3.745, 2.106, 10.19], [5.875, 2.416, 5.41], [7.478, 7.368, 6.239], [3.532, 6.531, 6.241], [8.811, 2.454, 8.321], [4.501, 7.934, 11.654], [6.568, 6.095, 6.776], [8.799, 3.756, 9.244], [2.506, 10.023, 10.24], [3.915, 2.16, 11.803], [2.935, 6.519, 7.762], [3.404, 4.963, 9.872], [10.207, 0.818, 5.353], [3.209, 9.513, 6.225], [3.647, 3.701, 12.233], [10.165, 8.807, 11.542], [2.83, 1.041, 12.397], [9.625, 10.081, 15.062], [9.02, 1.152, 9.252], [2.65, 5.409, 5.427], [6.499, 6.269, 8.397], [6.297, 2.148, 9.791], [4.184, 0.282, 5.849], [2.167, 3.931, 5.968], [0.844, 9.706, 12.276], [8.343, 9.506, 7.866], [10.048, 2.59, 7.301], [7.673, 6.81, 9.389], [5.442, 1.824, 12.248], [9.527, 10.202, 8.763], [7.83, 5.698, 10.571], [0.786, 3.398, 5.265], [3.365, 5.123, 11.497], [2.39, 10.034, 11.854], [9.996, 9.39, 10.055], [4.299, 8.154, 10.052], [0.561, 5.778, 11.053], [2.064, 4.099, 7.603], [3.716, 9.476, 9.299], [3.382, 8.863, 12.41], [1.741, 9.798, 5.629], [8.553, 4.241, 10.757], [8.673, 8.107, 7.071], [3.147, 9.31, 7.827], [0.073, 7.258, 11.438], [5.956, 8.445, 12.208], [7.292, 9.109, 11.496], [3.262, 2.797, 5.564], [2.335, 5.307, 8.674], [7.337, 8.226, 10.114], [7.226, 0.211, 11.285], [6.798, 1.784, 11.314], [8.71, 8.829, 12.265], [0.245, 10.005, 6.163], [3.907, 2.798, 24.844], [9.383, 4.646, 19.581], [3.527, 1.201, 19.872], [1.465, 2.798, 24.905], [9.175, 0.837, 20.511], [2.614, 4.547, 24.479], [9.114, 8.047, 22.89], [8.037, 5.662, 18.456], [0.026, 6.296, 23.38], [9.155, 9.802, 24.841], [4.847, 6.398, 21.203], [5.522, 2.323, 16.02], [2.534, 9.392, 21.139], [8.04, 9.594, 20.76], [0.686, 1.143, 19.516], [9.154, 2.801, 24.843], [6.713, 2.799, 24.898], [2.613, 1.047, 24.478], [6.394, 1.049, 23.08], [7.153, 9.865, 14.371], [7.86, 4.548, 24.472], [0.943, 4.872, 19.777], [1.465, 9.795, 24.903], [0.028, 2.799, 23.374], [9.117, 1.055, 22.887], [6.988, 2.184, 17.484], [2.084, 0.689, 21.013], [7.553, 2.048, 20.758], [5.263, 9.831, 21.127], [9.179, 10.187, 18.733], [2.614, 8.046, 24.48], [4.471, 7.556, 16.594], [7.377, 9.137, 18.822], [5.276, 6.299, 23.37], [6.39, 4.549, 23.081], [7.861, 8.048, 24.472], [6.897, 4.876, 20.021], [9.93, 9.591, 16.987], [3.866, 1.049, 22.893], [5.169, 2.954, 21.33], [6.714, 6.3, 24.896], [3.907, 9.801, 24.85], [4.114, 8.266, 20.666], [3.865, 8.053, 22.894], [9.644, 8.132, 20.808], [7.863, 1.049, 24.47], [1.142, 1.048, 23.089], [0.029, 9.796, 23.374], [0.097, 6.323, 21.208], [4.691, 4.604, 20.217], [2.72, 4.337, 20.297], [5.276, 2.799, 23.372], [9.93, 3.77, 15.542], [1.139, 8.421, 17.033], [8.025, 5.283, 14.75], [1.14, 4.55, 23.093], [1.467, 6.296, 24.911], [3.91, 6.299, 24.847], [1.338, 6.242, 18.396], [6.715, 9.8, 24.898], [5.469, 8.072, 18.924], [10.153, 2.774, 21.278], [9.112, 4.555, 22.888], [3.863, 4.553, 22.89], [9.155, 6.298, 24.852], [8.322, 7.352, 19.512], [1.142, 8.043, 23.092], [5.46, 1.328, 20.193], [5.276, 9.8, 23.375], [8.314, 3.862, 21.057], [6.507, 0.468, 18.595], [6.392, 8.05, 23.082], [0.464, 8.362, 19.325], [0.581, 1.946, 14.401], [1.523, 7.777, 18.39], [4.468, 3.226, 15.431], [0.368, 1.123, 17.048], [7.816, 3.995, 16.976], [9.294, 5.865, 16.854], [9.987, 4.618, 11.433], [8.184, 8.651, 17.05], [0.161, 2.0, 18.292], [7.952, 1.007, 16.136], [6.573, 7.41, 14.913], [2.904, 8.107, 18.918], [0.88, 3.332, 18.314], [5.591, 2.888, 18.781], [0.036, 9.981, 21.336], [8.591, 1.382, 13.697], [4.39, 5.796, 18.527], [9.139, 2.146, 18.617], [3.199, 2.56, 15.076], [4.763, 4.64, 15.202], [8.234, 0.342, 14.724], [8.829, 4.726, 15.884], [6.49, 6.43, 17.422], [5.078, 6.959, 17.81]]}, "structure_after_r2SCAN": {"cell_angstrom": [10.5, 10.5, 30.0], "elements": "O O O O O Si Si O O O O O O O Si O O Si O O O Si Si Si Si O O Si O O O Si O Si O O O O O O O Si O O O Si O Si O O Si Si O O Si O Si O O Si Si O O O Si O Si O O Si O Si O O O O Hf Hf O Hf Hf O O O O O O O O Hf O O Hf Hf O Hf O Hf Hf O O O Hf O Hf Hf O Hf O Hf O O O O Hf O Hf Hf O Hf O Hf O Hf O O O O O O O O O O O O O O O Hf Hf Hf O O O Ba P P O O O O O P O Ba O O O O O O O O O P P O P", "tags": "0001000011000001111000010111010011111001001001101011111011010011100111102112122122111112222121222111112112221121221212221112111222121122212121121111111111111111111111111", "positions_angstrom": [[8.595, 2.858, 5.089], [7.49, 2.323, 7.399], [4.572, 2.184, 7.684], [4.351, 6.34, 11.954], [8.938, 7.068, 8.34], [7.246, 3.088, 5.99], [4.482, 1.883, 6.094], [7.182, 4.684, 6.273], [7.814, 3.052, 11.572], [4.938, 0.024, 9.203], [0.291, 10.341, 7.754], [3.583, 8.041, 5.637], [9.866, 8.601, 6.047], [5.073, 6.066, 6.201], [10.054, 2.414, 5.691], [0.975, 5.713, 9.467], [1.868, 5.513, 11.944], [4.909, 1.645, 9.156], [3.737, 2.104, 10.183], [5.875, 2.416, 5.41], [7.478, 7.368, 6.239], [3.532, 6.531, 6.241], [8.811, 2.454, 8.321], [4.488, 7.928, 11.632], [6.568, 6.095, 6.776], [8.8, 3.762, 9.233], [2.502, 10.025, 10.245], [3.908, 2.152, 11.797], [2.935, 6.519, 7.762], [3.4, 4.956, 9.864], [10.207, 0.818, 5.353], [3.209, 9.513, 6.225], [3.66, 3.699, 12.219], [10.156, 8.809, 11.543], [2.837, 1.033, 12.397], [9.296, 10.24, 15.269], [9.023, 1.154, 9.246], [2.65, 5.409, 5.427], [6.499, 6.269, 8.397], [6.296, 2.151, 9.801], [4.184, 0.282, 5.849], [2.167, 3.931, 5.968], [0.836, 9.699, 12.275], [8.343, 9.506, 7.866], [10.048, 2.59, 7.301], [7.672, 6.814, 9.391], [5.433, 1.818, 12.242], [9.527, 10.202, 8.763], [7.831, 5.699, 10.563], [0.786, 3.398, 5.265], [3.363, 5.117, 11.492], [2.382, 10.037, 11.862], [9.995, 9.393, 10.053], [4.282, 8.147, 10.033], [0.56, 5.784, 11.047], [2.064, 4.099, 7.603], [3.709, 9.483, 9.302], [3.371, 8.85, 12.398], [1.741, 9.798, 5.629], [8.551, 4.245, 10.749], [8.673, 8.107, 7.071], [3.147, 9.31, 7.827], [0.059, 7.26, 11.416], [5.939, 8.443, 12.178], [7.288, 9.109, 11.502], [3.262, 2.797, 5.564], [2.335, 5.307, 8.674], [7.347, 8.226, 10.115], [7.215, 0.205, 11.261], [6.798, 1.78, 11.333], [8.706, 8.847, 12.272], [0.245, 10.005, 6.163], [3.501, 2.997, 24.89], [8.939, 4.81, 19.646], [3.15, 1.392, 19.913], [1.059, 2.996, 24.95], [8.783, 1.026, 20.573], [2.209, 4.746, 24.524], [8.709, 8.245, 22.936], [7.652, 5.863, 18.511], [-0.38, 6.495, 23.426], [8.75, 10.0, 24.886], [4.433, 6.578, 21.253], [5.099, 2.658, 16.057], [2.142, 9.602, 21.201], [7.638, 9.79, 20.824], [0.291, 1.33, 19.616], [8.749, 3.0, 24.888], [6.308, 2.998, 24.943], [2.208, 1.245, 24.523], [5.989, 1.248, 23.125], [6.925, 9.889, 14.365], [7.455, 4.747, 24.517], [0.5, 4.947, 19.946], [1.059, 9.994, 24.949], [-0.378, 2.997, 23.42], [8.711, 1.254, 22.932], [6.588, 2.349, 17.492], [1.733, 0.903, 21.085], [7.168, 2.242, 20.796], [4.869, 10.014, 21.165], [8.777, 10.349, 18.82], [2.208, 8.244, 24.526], [4.061, 7.733, 16.665], [6.969, 9.313, 18.892], [4.87, 6.498, 23.416], [5.984, 4.748, 23.126], [7.455, 8.246, 24.518], [6.47, 5.077, 20.06], [9.626, 9.639, 17.171], [3.461, 1.248, 22.938], [4.795, 3.144, 21.371], [6.308, 6.498, 24.941], [3.502, 10.0, 24.895], [3.705, 8.451, 20.729], [3.46, 8.252, 22.939], [9.247, 8.333, 20.848], [7.458, 1.248, 24.515], [0.737, 1.246, 23.134], [-0.376, 9.995, 23.419], [-0.302, 6.527, 21.25], [4.265, 4.79, 20.275], [2.306, 4.425, 20.384], [4.871, 2.997, 23.417], [9.569, 3.909, 15.644], [0.836, 8.402, 17.021], [7.68, 5.395, 14.791], [0.735, 4.748, 23.138], [1.061, 6.495, 24.956], [3.504, 6.498, 24.892], [0.905, 6.315, 18.544], [6.309, 9.998, 24.944], [5.051, 8.248, 18.979], [9.78, 3.032, 21.313], [8.706, 4.753, 22.933], [3.457, 4.751, 22.936], [8.75, 6.497, 24.897], [7.896, 7.525, 19.611], [0.737, 8.242, 23.137], [5.083, 1.514, 20.23], [4.87, 9.998, 23.42], [7.846, 4.069, 21.117], [6.12, 0.64, 18.631], [5.986, 8.248, 23.127], [-0.025, 8.53, 19.203], [0.263, 2.094, 14.552], [1.122, 7.831, 18.424], [4.115, 3.578, 15.397], [0.027, 1.234, 17.158], [7.442, 4.159, 17.036], [8.904, 6.033, 16.903], [9.988, 4.618, 11.419], [7.834, 8.781, 17.154], [-0.226, 2.15, 18.363], [7.455, 1.186, 16.082], [6.18, 7.488, 14.98], [2.457, 8.192, 19.037], [0.472, 3.489, 18.378], [5.223, 3.051, 18.816], [-0.356, 10.151, 21.378], [8.339, 1.411, 13.712], [3.969, 5.959, 18.575], [8.746, 2.29, 18.648], [2.827, 2.963, 15.028], [4.486, 4.962, 15.105], [7.925, 0.426, 14.781], [8.462, 4.867, 15.952], [6.074, 6.59, 17.489], [4.664, 7.128, 17.876]]}, "run_times": ["melt and quench of 2 cells with the learned potential PET-MAD, 64 runs (169 atoms): 2,009 to 7,471 s each on 4 vCPUs (AMD EPYC, Intel Xeon).", "r²SCAN relaxation, 128 runs (169 atoms): 152 to 1,384 s each on 16 vCPUs (AMD EPYC, Intel Xeon).", "HSE06 single point, 4 runs (169 atoms): 619 to 763 s each on 16 vCPUs (AMD EPYC)."]}